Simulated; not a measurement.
{"formula": "KO2", "space_group": "I4/mmm", "property": "relaxed structure and ground state", "method": {"name": "rVV10", "program": "VASP 6.6.1", "in_general": "The crystal is relaxed with density functional theory in VASP, a plane-wave PAW code, using rVV10, a nonlocal van der Waals functional, with spin. DFT starts from a learned potential's guess (PET-MAD or PET-OMat) where that lies near the starting structure, and from the starting structure too where the guess goes far. A few collinear magnetic orders are tried wherever a moment survives, and the relaxation keeps the starting symmetry unless such an order lowers it. All this is at 0 K, for perfectly ordered crystals, without zero-point energy, spin–orbit coupling or a Hubbard U. VASP gives the energies, forces and stresses, and our own optimiser moves the atoms and the cell, with the stress corrected for the finite cutoff.", "caveats": ["The ground state's runs didn't search the filling of the open d or f shell, so a state of lower energy, perhaps with a gap, may have been missed."]}, "values": {"volume_Å3_per_atom": 16.46, "density_g_per_cm3": 2.39, "formation_energy_eV_per_atom": -1.039, "band_gap_eV": 0.0, "magnetic_order": "ferromagnetic", "net_spin_moment_μB_per_formula_unit": 1.0, "largest_atomic_spin_moment_μB": 0.32}, "structure": {"cell": {"a": 3.859, "c": 6.633}, "sites": [["K", "2a", 0, 0, 0], ["O", "4e", 0, 0, 0.3975]], "relaxed_in": "rVV10", "starting_structure": "a measured one from the Crystallography Open Database", "before_relaxation": {"space_group": "I4/mmm", "cell": {"a": 4.033, "c": 6.699}, "sites": [["K", "2a", 0, 0, 0], ["O", "4e", 0, 0, 0.4045]]}}, "measured": ["Measured at an unlisted temperature: a = 4.033 Å and c = 6.699 Å (Abrahams and Kalnajs, Acta Crystallographica 8, 503, 1955; COD 2310803). The relaxed volume is 9.3% smaller. In the measured cell, the relaxed fractional coordinates put every atom within 0.05 Å of its measured place."], "notes_on_the_results": {"notes": ["Relaxed KO₂: space group I4/mmm, 3 atoms in the primitive cell, 16.46 Å³ per atom, 2.39 g/cm³", "Neighbours: K has 10 O (2 at 2.64 and 8 at 2.81 Å). O has 1 O at 1.36 Å and 5 K (1 at 2.64 and 4 at 2.81 Å). The shortest K–K distance is 3.86 Å.", "Formation energy: −1.039 eV per atom, from bcc K (space group Im-3m) and O₂ molecules.", "Magnetism: ferromagnetic, with a net moment of 1.00 μB per formula unit (μ₀M = 0.236 T). The moments within atomic spheres, whose radii are about 0.4 of each atom's shortest bond and so grow with it, are O 0.32 μB.", "This is the lowest state found from six collinear starts. On the structure relaxed from parallel spins, rougher runs with fewer k-points give the states these energies in meV per O, by the share of O–O pairs that are opposed: parallel, 0; 1/4 at 3.36 Å and half at 3.86 Å, +12.6; half at 3.36 Å and half at 3.86 Å, +19.8; half at 3.36 Å and all at 3.86 Å, +36. With each relaxed and with the full k-points, the best other state of short period lies 14.5 meV per O higher. An order that turns over less often, as with two layers up and two down, or unevenly, as with one spin in four, lies closer to parallel spins, at +12.1 meV per O with the full k-points, but isn't counted as the best other state. The list leaves out further states, from +47 up.", "Band gap (rVV10): none, so it is a metal. The density of states at the Fermi level, averaged over about 0.1 eV, is 0.74 per eV per atom. Its spin polarisation is 100%, in favour of the minority spin. It is a half-metal: the majority spin has a gap of 4.72 eV, with the Fermi level 0.59 eV above the gap's lower edge. But its O₂ or O₃ groups have unpaired electrons, which rVV10 spreads into a band. The superoxides of K, Rb and Cs are really insulators (Kováčik et al., 2012, arXiv:1206.1423), and this crystal may well be one too."]}, "run_times": {"this_calculation": ["VASP, rVV10 single point, 10 runs: from 12 s (3 atoms, 245 k-points, light settings) to 5.9 min (12 atoms, 576 k-points, spin-polarised) on 16 vCPUs, summing to 16 min.", "The learned potential PET-OMat, finite-difference Hessian to precondition DFT's relaxation, 4 runs: from 7 s (3 atoms) to 8 s (12 atoms) on 4 vCPUs (Intel Xeon), summing to 29 s.", "VASP, rVV10 relaxation, 4 runs (spin-polarised): from 59 s (3 atoms, 432 k-points, 4 steps) to 7.2 min (6 atoms, 240 k-points, 5 steps) on 16 vCPUs, summing to 15 min.", "VASP, rVV10 single point with band energies (3 atoms, 2,304 k-points, bands at 223 k-points, spin-polarised): 78 s on 16 vCPUs (Intel Xeon).", "Together these used 8.5 vCPU-hours."]}}